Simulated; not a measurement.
{"material": "Fm-3m LaS(100) on I4/mcm Mo₅Si₃(101)", "family": "joints between two conductors", "design": {"substrate": "Mo5Si3", "film": "LaS", "fit": 1}, "method": "One abrupt interface between two stoichiometric slabs in vacuum, at 0 K, with the film strained to the substrate. Indices are on the axes of each space group's standard setting. Each crystal was relaxed beforehand in r²SCAN+rVV10 in VASP. The learned potential PET-MAD ranked its faces and endings, and with D3 chose the arrangement, and but for magnetic metals and some other magnets set the film's thinning and inner displacements and each slab's far face, which DFT holds as they are. r²SCAN+rVV10 in our DFT code (PAW, 480 eV, dipole correction) relaxed up to 6 Å on each side of the interface, and the same atoms of each slab alone, for up to three pairs of endings. The values are those of the pair with the highest work of separation less the cost of its two cuts, which is the potential's less what the bare slabs gain in DFT.", "check_against_measurements": {"summary": "The works were compared with published values for 30 pairs. The 6 pairs of solid elements, whose values rest on estimated surface energies, were 0.27 J/m² off (root mean square), but the 24 of a metal on a carbide, nitride or boride, mostly measured as liquid drops and then raised by 28% (the median by which the solid metals' calculated surface energies exceed their liquids' measured surface tensions), were 1.3 J/m² too high on average, and their differences hardly beat predicting none (1.15 against 1.26 J/m²). The work functions of 41 faces, nearly all of elements, were 0.31 eV off, and 0.11 eV too low on average. Works between other compounds, and the distance, are unchecked. About a fifth of the library was added after this comparison: most of its magnets, ordered alloys and semimetals, every crystal of over 24 atoms, and those with Pr, Nd or a noble gas.", "properties": {"work of separation": {"bar": "missed, with an error in a change of 1.18 J/m², against a bar of 0.45 and 1.44 for predicting no change", "least_change_taken_as_resolved": "1.45 J/m²"}, "contact potential": {"bar": "missed, with an error in a change of 0.41 eV, against a bar of 0.30 and 0.82 for predicting no change", "least_change_taken_as_resolved": "0.45 eV"}}}, "warnings": ["Nothing tests how far the two crystals would react in time, or whether this interface could be grown. Other faces, endings or oxygen contents can give very different values."], "substrate": {"formula": "Mo5Si3", "space_group": "I4/mcm", "lattice_lengths_A": [9.634, 9.634, 4.892], "face": "(101)", "cells_in_the_ending": 1, "outer_planes_before_relaxing": "Mo, MoSi at 0.5 Å, Mo₂Si at 0.8 Å, Si at 1.1 Å", "on_the_relaxed_bare_face": "each element's outermost atom lies at a depth of 0.0 Å for Mo and 0.2 Å for Si", "bare_work_function_eV": 4.54}, "film": {"formula": "LaS", "space_group": "Fm-3m", "lattice_lengths_A": [5.866, 5.866, 5.866], "face": "(100)", "cells_in_the_ending": 1, "outer_planes_before_relaxing": "LaS, LaS at 2.9 Å", "on_the_relaxed_bare_face": "each element's outermost atom lies at a depth of 0.0 Å for S and 0.3 Å for La", "note": "The lattice lengths are the unstrained crystal's, and the bare levels the strained film's.", "bare_work_function_eV": 2.01}, "fit": "9 cells of LaS(100) on 3 of Mo₅Si₃(101), with [01-3] along [010], in 156.1 Å² and 216 atoms; the film is strained by +5.0% and −3.9% in the plane and +0.1% along its normal", "values": {"work_of_separation_J_per_m2": 1.97, "shortest_distance_across_A": 2.52, "contact_potential_eV": -2.53}, "standard_errors": {}, "definitions": {"work_of_separation_J_per_m2": "The energy to part the interface into two relaxed slabs, with the film still strained.", "shortest_distance_across_A": "The shortest distance between an atom of the substrate and one of the film.", "contact_potential_eV": "The film's work function less the substrate's, on the bare faces that join."}, "search": ["the learned potential PET-MAD, with D3's dispersion, relaxed 48 placings of 3 pairs of endings, and has a work of separation of 2.07 J/m² for this one", "Mo₅Si₃ ends, before relaxing and in one cell of its face, in Mo, MoSi at 0.5 Å, Mo₂Si at 0.8 Å, Si at 1.1 Å", "LaS ends, before relaxing and in one cell of its face, in LaS, LaS at 2.9 Å"], "other_endings": ["in the same DFT with Mo₅Si₃ ending in MoSi, Mo₂Si at 0.4 Å, Si at 0.7 Å, Mo at 1.1 Å, which ranks 0.15 J/m² behind: contact potential −2.47 eV and work of separation 1.96 J/m², with a bare work function of 4.48 eV for Mo₅Si₃ and S–Mo nearest across (its joined cell's furthest atom, of La, moved 0.74 Å)", "in the same DFT with Mo₅Si₃ ending in Mo, Mo at 0.7 Å, MoSi at 1.2 Å, Mo₂Si at 1.5 Å, which ranks 0.19 J/m² behind: contact potential −2.27 eV and work of separation 1.92 J/m², with a bare work function of 4.28 eV for Mo₅Si₃ and S–Mo nearest across (its joined cell's furthest atom, of Mo, moved 0.51 Å)"], "bonding": "shortest distance across 2.52 Å (S–Mo, the film's atom first); contacts within 1.17 times their covalent radii and 0.7 Å of both atoms' shortest: S–Mo 3.8 per nm² at 2.52–2.74 Å, La–Mo 7.7 per nm² at 2.76–3.68 Å, La–Si 7.0 per nm² at 2.95–3.63 Å", "structure": {"cell_A": [[-6.411, 7.19, 0.0], [-8.891, -14.381, 0.0], [0.0, 0.0, 38.4]], "symbols": "Mo Si Mo Mo Si Mo Si Mo Mo Si Mo Mo Si Mo Si Mo Mo Si Mo Mo Si Mo Si Mo Mo Si Mo Mo Si Mo Si Mo Mo Si Mo Mo Si Mo Si Mo Mo Si Mo Mo Si Mo Si Mo Mo Si Mo Mo Si Mo Si Mo Mo Si Mo Mo Si Mo Si Mo Mo Si Mo Mo Si Mo Si Mo Mo Si Mo Mo Si Mo Si Mo Mo Si Mo Mo Si Mo Si Mo Mo Si Mo Mo Si Mo Si Mo Mo Si Mo Mo Si Mo Si Mo Mo Si Mo Mo Si Mo Si Mo Mo Si Mo Mo Si Mo Si Mo Mo Si Mo Mo Si Mo Si Mo Mo Si Mo Mo Si Mo Si Mo Mo Si Mo Mo Si Mo Si Mo La S La S La S La S La S La S La S La S La S La S La S La S La S La S La S La S La S La S La S La S La S La S La S La S La S La S La S La S La S La S La S La S La S La S La S La S", "substrate_atoms": 144, "positions_from_the_learned_potential_A": [[-4.14, -0.78, 7.64], [-7.24, -4.31, 7.84], [-1.3, -2.06, 8.09], [-7.42, -6.81, 8.0], [-3.54, -3.25, 7.87], [-4.94, -5.37, 8.38], [-9.22, 0.38, 8.23], [-5.86, -2.39, 8.8], [-8.44, 2.5, 9.4], [-5.0, -0.18, 9.96], [-2.98, -1.67, 10.08], [-0.32, -0.26, 10.16], [-4.32, -3.84, 10.24], [-6.68, -5.0, 10.39], [-7.14, 4.36, 10.57], [-10.22, 0.91, 10.99], [-5.72, -2.19, 11.62], [-7.96, 1.52, 12.02], [-2.82, -3.51, 12.27], [-1.14, -1.01, 12.39], [-5.16, -4.6, 12.41], [-6.53, -6.81, 12.5], [-3.7, -1.14, 12.75], [-7.51, -3.81, 13.14], [-10.07, 1.04, 13.81], [-6.65, -1.63, 14.21], [-4.62, -3.13, 14.45], [-1.97, -1.75, 14.58], [-6.0, -5.34, 14.55], [-7.52, 0.75, 14.67], [-8.79, 2.91, 14.94], [-4.62, -0.58, 15.33], [-7.33, -3.66, 15.96], [-9.6, 0.08, 16.31], [-4.47, -4.94, 16.58], [-2.8, -2.5, 16.81], [-6.83, -6.09, 16.7], [-7.33, -1.1, 16.78], [-5.32, -2.61, 17.11], [-8.3, 1.92, 17.53], [-4.55, -0.42, 18.11], [-7.37, 4.09, 18.49], [-6.26, -4.59, 18.62], [-3.61, -3.13, 19.09], [-7.57, -6.77, 18.98], [-1.94, -0.8, 19.01], [-3.9, -5.68, 19.1], [-6.41, -2.14, 19.47], [-12.2, -7.97, 7.64], [-6.41, 2.88, 7.84], [-9.36, -9.25, 8.09], [-6.59, 0.38, 8.0], [-11.61, -10.44, 7.87], [-4.11, 1.82, 8.38], [-1.98, 0.38, 8.23], [-5.03, 4.8, 8.8], [-10.1, -11.88, 9.4], [-13.07, -7.37, 9.96], [-11.04, -8.86, 10.08], [-8.39, -7.45, 10.16], [-3.49, 3.35, 10.24], [-5.86, 2.19, 10.39], [-8.8, -10.02, 10.57], [-2.98, 0.91, 10.99], [-4.89, 5.0, 11.62], [-9.62, -12.86, 12.02], [-10.88, -10.7, 12.27], [-9.2, -8.2, 12.39], [-4.33, 2.59, 12.41], [-5.7, 0.38, 12.5], [-11.76, -8.33, 12.75], [-6.69, 3.38, 13.14], [-2.83, 1.04, 13.81], [-5.82, 5.56, 14.21], [-3.8, 4.05, 14.46], [-10.04, -8.93, 14.58], [-5.18, 1.83, 14.55], [-9.18, -13.65, 14.69], [-10.45, -11.48, 14.96], [-12.69, -7.77, 15.32], [-6.53, 3.52, 15.96], [-2.38, 0.05, 16.43], [-3.67, 2.21, 16.58], [-10.84, -9.67, 16.8], [-6.03, 1.08, 16.72], [-6.55, 6.1, 16.87], [-4.53, 4.61, 17.0], [-9.97, -12.46, 17.54], [-12.57, -7.62, 18.14], [-9.33, -10.4, 18.85], [-5.4, 2.53, 18.65], [-11.84, -10.45, 18.91], [-6.83, 0.41, 19.04], [-9.9, -7.92, 19.08], [-3.13, 1.43, 19.14], [-5.29, 5.26, 19.51], [-4.97, -7.97, 7.64], [-8.07, -11.5, 7.84], [-8.54, -2.06, 8.09], [-14.66, -6.81, 8.0], [-10.78, -3.25, 7.87], [-12.18, -5.37, 8.38], [-10.04, -6.81, 8.23], [-6.69, -9.58, 8.8], [-9.27, -4.69, 9.4], [-5.83, -7.37, 9.96], [-10.22, -1.67, 10.08], [-7.56, -0.26, 10.16], [-11.56, -3.84, 10.24], [-13.92, -5.0, 10.39], [-7.97, -2.83, 10.57], [-11.05, -6.28, 10.99], [-6.55, -9.38, 11.62], [-8.79, -5.67, 12.02], [-10.06, -3.51, 12.27], [-8.38, -1.01, 12.39], [-12.4, -4.6, 12.41], [-13.77, -6.81, 12.5], [-10.93, -1.14, 12.75], [-8.34, -11.0, 13.14], [-10.89, -6.15, 13.81], [-7.47, -8.82, 14.21], [-11.86, -3.14, 14.42], [-9.21, -1.77, 14.56], [-13.26, -5.35, 14.55], [-8.34, -6.44, 14.66], [-9.61, -4.3, 14.94], [-5.45, -7.75, 15.3], [-8.19, -10.86, 15.98], [-10.45, -7.13, 16.44], [-11.75, -4.98, 16.56], [-10.01, -2.53, 16.79], [-14.1, -6.13, 16.72], [-8.19, -8.27, 16.81], [-6.08, -9.79, 16.91], [-9.1, -5.27, 17.48], [-5.27, -7.56, 18.05], [-8.47, -3.16, 18.67], [-13.54, -4.6, 18.59], [-11.04, -3.24, 19.1], [-14.91, -6.73, 19.06], [-9.06, -0.71, 18.7], [-11.11, -5.71, 18.92], [-7.17, -9.22, 19.04], [-8.14, 1.25, 30.5], [-5.51, -0.35, 30.76], [-5.51, -0.35, 27.71], [-8.14, 1.25, 27.7], [-8.14, 1.24, 24.86], [-5.48, -0.37, 24.7], [-5.29, -0.29, 21.59], [-8.15, 1.22, 22.1], [-11.1, -3.55, 30.5], [-8.47, -5.15, 30.76], [-8.47, -5.15, 27.71], [-11.1, -3.55, 27.7], [-11.1, -3.55, 24.73], [-8.51, -5.12, 24.65], [-8.62, -5.04, 21.15], [-11.1, -3.51, 21.77], [-5.84, -6.74, 30.5], [-9.62, -1.15, 30.76], [-9.62, -1.15, 27.71], [-5.84, -6.74, 27.7], [-5.88, -6.71, 24.84], [-9.64, -1.15, 24.69], [-9.68, -1.05, 21.47], [-5.86, -6.75, 22.07], [-6.99, -2.75, 30.5], [-4.36, -4.35, 30.76], [-4.36, -4.35, 27.71], [-6.99, -2.75, 27.7], [-7.02, -2.73, 24.78], [-4.39, -4.32, 24.75], [-4.59, -4.27, 21.75], [-7.06, -2.6, 21.88], [-14.07, -8.34, 30.5], [-11.43, -9.94, 30.76], [-11.43, -9.94, 27.71], [-14.07, -8.34, 27.7], [-14.06, -8.36, 24.79], [-11.42, -9.93, 24.73], [-11.43, -9.98, 21.64], [-14.05, -8.51, 21.92], [-8.8, -11.54, 30.5], [-12.58, -5.94, 30.76], [-12.58, -5.95, 27.71], [-8.81, -11.54, 27.7], [-8.78, -11.56, 24.84], [-12.57, -5.96, 24.65], [-12.65, -6.01, 21.4], [-8.79, -11.53, 22.02], [-9.95, -7.54, 30.5], [-7.32, -9.14, 30.76], [-7.32, -9.14, 27.71], [-9.96, -7.54, 27.7], [-9.96, -7.52, 24.73], [-7.33, -9.14, 24.72], [-7.32, -9.15, 21.68], [-9.94, -7.55, 21.73], [-2.88, -1.95, 30.5], [-6.66, 3.64, 30.76], [-6.66, 3.64, 27.71], [-2.88, -1.95, 27.7], [-2.86, -1.96, 24.75], [-6.67, 3.65, 24.68], [-6.82, 3.56, 21.55], [-2.83, -1.96, 21.39], [-4.03, 2.04, 30.5], [-1.39, 0.45, 30.76], [-1.39, 0.44, 27.71], [-4.03, 2.05, 27.7], [-4.02, 2.05, 24.88], [-1.37, 0.41, 24.74], [-1.28, 0.46, 21.74], [-3.93, 2.02, 22.15]], "relaxed_positions_A": [[-4.14, -0.78, 7.64], [-7.24, -4.31, 7.84], [-1.3, -2.06, 8.09], [-7.42, -6.81, 8.0], [-3.54, -3.25, 7.87], [-4.94, -5.37, 8.38], [-9.22, 0.38, 8.23], [-5.86, -2.39, 8.8], [-8.44, 2.5, 9.4], [-5.0, -0.18, 9.96], [-2.98, -1.67, 10.08], [-0.32, -0.26, 10.16], [-4.32, -3.84, 10.24], [-6.68, -5.0, 10.39], [-7.14, 4.36, 10.57], [-10.22, 0.91, 10.99], [-5.72, -2.19, 11.62], [-7.96, 1.52, 12.02], [-2.82, -3.51, 12.27], [-1.14, -1.01, 12.39], [-5.16, -4.6, 12.41], [-6.53, -6.81, 12.5], [-3.7, -1.14, 12.75], [-7.51, -3.81, 13.14], [-10.07, 1.04, 13.81], [-6.65, -1.63, 14.21], [-4.62, -3.13, 14.45], [-1.97, -1.75, 14.6], [-5.99, -5.34, 14.56], [-7.53, 0.76, 14.68], [-8.79, 2.92, 14.95], [-4.62, -0.58, 15.32], [-7.32, -3.65, 15.98], [-9.59, 0.05, 16.33], [-4.44, -4.97, 16.6], [-2.8, -2.52, 16.85], [-6.83, -6.11, 16.7], [-7.28, -1.14, 16.79], [-5.3, -2.64, 17.12], [-8.29, 1.92, 17.52], [-4.54, -0.45, 18.14], [-7.36, 4.08, 18.53], [-6.29, -4.62, 18.62], [-3.67, -3.09, 19.15], [-7.56, -6.8, 19.01], [-1.96, -0.85, 19.06], [-3.9, -5.66, 19.15], [-6.35, -2.18, 19.54], [-12.2, -7.97, 7.64], [-6.41, 2.88, 7.84], [-9.36, -9.25, 8.09], [-6.59, 0.38, 8.0], [-11.61, -10.44, 7.87], [-4.11, 1.82, 8.38], [-1.98, 0.38, 8.23], [-5.03, 4.8, 8.8], [-10.1, -11.88, 9.4], [-13.07, -7.37, 9.96], [-11.04, -8.86, 10.08], [-8.39, -7.45, 10.16], [-3.49, 3.35, 10.24], [-5.86, 2.19, 10.39], [-8.8, -10.02, 10.57], [-2.98, 0.91, 10.99], [-4.89, 5.0, 11.62], [-9.62, -12.86, 12.02], [-10.88, -10.7, 12.27], [-9.2, -8.2, 12.39], [-4.33, 2.59, 12.41], [-5.7, 0.38, 12.5], [-11.76, -8.33, 12.75], [-6.69, 3.38, 13.14], [-2.83, 1.04, 13.81], [-5.82, 5.56, 14.21], [-3.8, 4.04, 14.47], [-10.04, -8.94, 14.59], [-5.18, 1.84, 14.56], [-9.19, -13.63, 14.68], [-10.45, -11.47, 14.99], [-12.68, -7.75, 15.3], [-6.52, 3.52, 15.98], [-2.38, 0.0, 16.45], [-3.64, 2.16, 16.59], [-10.85, -9.68, 16.83], [-6.01, 1.06, 16.74], [-6.51, 6.09, 16.9], [-4.52, 4.58, 17.03], [-9.95, -12.49, 17.52], [-12.54, -7.62, 18.18], [-9.26, -10.35, 18.79], [-5.4, 2.5, 18.68], [-11.84, -10.41, 18.95], [-6.83, 0.38, 19.04], [-9.86, -7.88, 19.13], [-3.1, 1.45, 19.13], [-5.28, 5.28, 19.54], [-4.97, -7.97, 7.64], [-8.07, -11.5, 7.84], [-8.54, -2.06, 8.09], [-14.66, -6.81, 8.0], [-10.78, -3.25, 7.87], [-12.18, -5.37, 8.38], [-10.04, -6.81, 8.23], [-6.69, -9.58, 8.8], [-9.27, -4.69, 9.4], [-5.83, -7.37, 9.96], [-10.22, -1.67, 10.08], [-7.56, -0.26, 10.16], [-11.56, -3.84, 10.24], [-13.92, -5.0, 10.39], [-7.97, -2.83, 10.57], [-11.05, -6.28, 10.99], [-6.55, -9.38, 11.62], [-8.79, -5.67, 12.02], [-10.06, -3.51, 12.27], [-8.38, -1.01, 12.39], [-12.4, -4.6, 12.41], [-13.77, -6.81, 12.5], [-10.93, -1.14, 12.75], [-8.34, -11.0, 13.14], [-10.89, -6.15, 13.81], [-7.47, -8.82, 14.21], [-11.86, -3.14, 14.42], [-9.21, -1.77, 14.58], [-13.25, -5.34, 14.56], [-8.35, -6.43, 14.65], [-9.61, -4.28, 14.96], [-5.45, -7.76, 15.29], [-8.19, -10.84, 16.0], [-10.46, -7.17, 16.51], [-11.71, -4.98, 16.58], [-10.02, -2.52, 16.83], [-14.08, -6.14, 16.72], [-8.19, -8.26, 16.81], [-6.1, -9.79, 16.93], [-9.09, -5.26, 17.47], [-5.27, -7.55, 18.07], [-8.47, -3.14, 18.68], [-13.54, -4.63, 18.57], [-11.11, -3.2, 19.25], [-14.89, -6.73, 19.08], [-9.1, -0.7, 18.72], [-11.1, -5.7, 18.97], [-7.01, -9.28, 19.11], [-8.17, 1.27, 30.57], [-5.54, -0.33, 30.83], [-5.54, -0.33, 27.78], [-8.17, 1.27, 27.77], [-8.17, 1.26, 24.93], [-5.51, -0.34, 24.76], [-5.36, -0.24, 21.63], [-8.23, 1.26, 22.17], [-11.13, -3.53, 30.57], [-8.5, -5.12, 30.83], [-8.5, -5.13, 27.78], [-11.14, -3.52, 27.77], [-11.12, -3.54, 24.82], [-8.52, -5.1, 24.71], [-8.59, -5.04, 21.21], [-11.13, -3.5, 21.84], [-5.87, -6.72, 30.57], [-9.65, -1.13, 30.83], [-9.65, -1.13, 27.78], [-5.87, -6.72, 27.77], [-5.89, -6.69, 24.92], [-9.67, -1.13, 24.77], [-9.7, -1.06, 21.62], [-5.93, -6.68, 22.12], [-7.02, -2.73, 30.57], [-4.39, -4.32, 30.83], [-4.39, -4.33, 27.78], [-7.02, -2.73, 27.77], [-7.03, -2.71, 24.85], [-4.39, -4.3, 24.83], [-4.55, -4.27, 21.85], [-7.03, -2.61, 21.96], [-14.1, -8.32, 30.57], [-11.46, -9.92, 30.83], [-11.46, -9.92, 27.78], [-14.1, -8.32, 27.77], [-14.07, -8.35, 24.86], [-11.44, -9.91, 24.79], [-11.44, -9.96, 21.74], [-14.08, -8.49, 21.98], [-8.84, -11.51, 30.57], [-12.61, -5.92, 30.83], [-12.61, -5.93, 27.78], [-8.84, -11.51, 27.77], [-8.8, -11.55, 24.93], [-12.59, -5.95, 24.7], [-12.69, -5.98, 21.44], [-8.82, -11.49, 22.13], [-9.98, -7.52, 30.57], [-7.35, -9.12, 30.83], [-7.35, -9.12, 27.78], [-9.99, -7.52, 27.77], [-9.97, -7.51, 24.82], [-7.33, -9.13, 24.83], [-7.39, -9.07, 21.85], [-9.97, -7.52, 21.81], [-2.91, -1.93, 30.57], [-6.69, 3.66, 30.83], [-6.69, 3.66, 27.78], [-2.91, -1.93, 27.77], [-2.89, -1.94, 24.82], [-6.69, 3.65, 24.76], [-6.83, 3.57, 21.62], [-2.84, -1.92, 21.42], [-4.06, 2.07, 30.57], [-1.42, 0.47, 30.83], [-1.42, 0.47, 27.78], [-4.06, 2.07, 27.77], [-4.04, 2.06, 24.97], [-1.39, 0.43, 24.8], [-1.3, 0.5, 21.79], [-3.92, 2.03, 22.23]], "largest_force_eV_per_A": 0.058}, "run_times": ["structure search with the learned potential PET-MAD and D3 (216 atoms): 444 s on 16 vCPUs (AMD EPYC).", "r²SCAN+rVV10 relaxation of a slab in our DFT code, 7 runs (72 to 216 atoms): 125 to 3,882 s each on 16 vCPUs (Intel Xeon).", "r²SCAN+rVV10 single point of a slab in our DFT code, 3 runs (216 atoms): 197 to 202 s each on 60 vCPUs (AMD EPYC, Intel Xeon).", "r²SCAN+rVV10 single point of a slab in our DFT code, 4 runs (72 to 144 atoms): 50 to 270 s each on 16 vCPUs (AMD EPYC, Intel Xeon)."]}